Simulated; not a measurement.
{"formula": "K3Bi3PuS8", "space_group": "R-3m", "property": "effective masses", "method": {"name": "r²SCAN+rVV10 without spin–orbit coupling or phonons, as the bare bands' conductivity masses, averaged over each edge's carriers at 300 K", "program": "The DFT code and BoltzTraP2 26.3.1"}, "notes": ["A carrier's mass is the harmonic mean over directions.", "The distance to the next band is the least at one k-point, among the states within 0.1 eV of the edge.", "The masses are averaged over magnetic domains.", "The moments are held in their order, which a real crystal may have lost at 300 K. Another order, even of nearly the same energy, can halve or double a heavy mass.", "In reality an actinide's 5f bands are much changed by spin–orbit coupling and by correlation, which are left out, so the figures for any edge that is made of them are only a rough guide.", "The remaining notes are on the crystal's structure and ground state.", "A partly filled 5f shell has several states in r²SCAN, and a calculation can end in one that is up to 0.1 eV per atom above the lowest, with another gap and another ranking of the magnetic orders.", "r²SCAN puts the filled 5f levels of plutonium too high and the empty ones too low, so the real gap may be much wider than r²SCAN's.", "r²SCAN+rVV10 can choose the wrong magnetic order, or give one to a crystal that really has none."], "caution": "Some of these results are doubtful; see the notes after them.", "values": {"electron_mass_mₑ": 11, "electron_masses_by_direction_mₑ": {"in the ab plane": 16, "along c": 7.2}, "electron_density_of_states_mass_mₑ": 6.3, "effective_density_of_conduction_states_at_300_K_per_cm3": 4e+20, "distance_to_the_next_conduction_band_of_its_spin_eV": 0.16, "hole_mass_mₑ": 4.6, "hole_masses_by_direction_mₑ": {"in the ab plane": 3.4, "along c": 14}, "hole_density_of_states_mass_mₑ": 7.7, "effective_density_of_valence_states_at_300_K_per_cm3": 5.3e+20, "distance_to_the_next_valence_band_of_its_spin_eV": 0.0}, "structure": {"cell": {"a": 8.115, "c": 22.317}, "sites": [["K", "9d", 0.5, 0, 0.5], ["Bi", "9e", 0.5, 0, 0], ["Pu", "3a", 0, 0, 0], ["S", "6c", 0, 0, 0.2622], ["S", "18h", 0.1597, 0.8403, 0.0678]], "relaxed_in": "r²SCAN+rVV10", "starting_structure": "a calculated one from the Alexandria database"}, "ground_state": {"method": "r²SCAN+rVV10", "program": "dft", "energy_above_hull_meV_per_atom": 19, "magnetic_order": "antiferromagnetic", "kind_of_order_is_decided_in_this_method": false}, "notes_on_the_results": {"notes": ["HSE06 puts a band edge in another valley, so the masses may differ from these.", "The gap of these bands, 0.99 eV, is well under HSE06's, 1.87, so their edges may be other states than the real ones, or have other shapes.", "The magnetic cell is twice as large as the crystal's primitive cell. That folds the bands, so the next band can be the same one, brought from another wavevector.", "The remaining notes are on the crystal's structure and ground state.", "The ground state's moments on plutonium are the spins alone, without the orbital moments that spin–orbit coupling brings. The real moments on plutonium, and their order, may be quite different, or they may vanish.", "The magnetic order is undecided, since the lowest states are too close to rank with confidence.", "The ground state's band edges weren't searched for again with spin–orbit coupling, so its gap with that may be too wide."], "on_the_method": {"known_error": "We have no test on magnets or on bands as narrow as its electrons' and holes', whose masses depend strongly on the functional, and whose real carriers often hop as small polarons."}}, "run_times": {"this_property": ["r²SCAN+rVV10 single point with band energies, 7 runs (30 atoms, 64 k-points, spin-polarised): from 71 s (bands at 1 k-point) to 9.6 min (bands at 320 k-points) on 16 vCPUs, summing to 41 min.", "BoltzTraP2, band interpolation and Boltzmann transport (30 atoms, 24 bands, 615 irreducible k-points): 13 s on 4 vCPUs (Intel Xeon).", "Together these used 11 vCPU-hours."]}}